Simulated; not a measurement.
{"material": "amorphous Sb₂₅Ge₁₉Se₅₆", "family": "infrared chalcogenide glasses", "design": {"base": "Se", "second": "Sb", "second_percent": 25, "third": "Ge", "third_percent": 19, "fourth": null, "fourth_percent": 0}, "nominal_atomic_percent": {"Ge": 19.0, "Sb": 25.0, "Se": 56.0}, "method": "A learned potential (a NEP) cooled 6 melts of about 100 atoms (starting temperature 1200 K) at 0.7 K/ps, under 0.3 GPa, and another, PET-MAD, annealed them. r²SCAN+rVV10 then relaxed each glass's atoms and volume at 0 K. The melts were cooled under a load, which was chosen to bring six trial glasses near their measured densities. So fast a quench leaves more disorder than a real glass has, and the composition may really crystallise or unmix. VASP then calculated the cells in r²SCAN+rVV10 at one k-point, without spin. A cell counts as relaxed if no force is over 0.15 eV/Å. A learned potential proposes how the ions follow a strain or a field, and directions in which it slides are pinned. That can leave one cell's modulus a fifth too high. The moduli are Voigt's averages, an upper bound. Neighbours are counted within 0.4 Å of the sum of their covalent radii but not across four-membered rings, and their means are over the atoms. The mean bond length averages each kind of bond's median. The formation energy is from the elements' crystals and molecules, whose runs had their own cutoff and k-meshes, with no correction. The electrons' responses are plain r²SCAN's. The spectrum is of independent electrons on a finer mesh, with the empty bands raised by HSE06's shift. Tauc's line is fitted where α is 100,000 to 400,000 per cm. The index is at 1550 nm, from that spectrum alone. The index leaves out the defects' absorption, below the Tauc gap or under 0.25 eV in r²SCAN. A nearly gapless cell's index can be a fifth from the others'.", "check_against_measurements": {"summary": "Against measurements on chalcogenide films and glasses, this method's mean error, and its root-mean-square error in a change, were: density 3% low and 4% (32 cases, and 1 with no value); Young's modulus 14% low and 20% (32 cases); index 7% high and 11% (18 cases); dielectric constant κ 4% high and 24% (8 cases, and 2 with no value); Tauc gap 22% low and 29% (27 cases). Over amorphous materials of all sorts, they were 1% high and 2% for 50 bond lengths, and 1% high and 13% for 53 coordination numbers. Between like materials the Tauc gap did no better than predicting no change. There were too few cases to judge dielectric constant κ. No formation energy or thermal conductivity was compared.", "properties": {"density": {"bar": "met", "least_change_taken_as_resolved": "10%"}, "Young's modulus": {"bar": "missed, with an error in a change of 20%, against a bar of 13% and 44% for predicting no change", "least_change_taken_as_resolved": "22%"}, "refractive index": {"bar": "missed, with an error in a change of 11%, against a bar of 3.5% and 22% for predicting no change", "least_change_taken_as_resolved": "13%"}, "mean bond length": {"bar": "missed, with an error in a change of 2.7% among films, against a bar of 2% and 22% for predicting no change", "least_change_taken_as_resolved": "4%"}, "mean coordination number": {"bar": "missed, with an error in a change of 13% (15% among films), against a bar of 10% and 69% for predicting no change", "least_change_taken_as_resolved": "17%"}}, "failed": {"Tauc gap, between like materials": "an error in a change of 29%, against a bar of 9% and 24% for predicting no change"}}, "remarks": ["Tauc's line is fitted to the cells' mean r²SCAN spectrum of independent electrons, raised by that much, where α is 100,000 to 400,000 cm⁻¹."], "density_g_per_cm3": {"mean": 4.919, "standard_error": 0.021, "cells": 6}, "youngs_modulus_gpa": {"mean": 20.555, "standard_error": 0.699, "cells": 6}, "refractive_index": {"mean": 3.247, "standard_error": 0.068, "cells": 4}, "static_dielectric_constant": {"mean": 20.286, "standard_error": 1.73, "cells": 4}, "tauc_gap_ev": {"mean": 1.227, "standard_error": 0.052, "cells": 4}, "mean_coordination": {"mean": 2.683, "standard_error": 0.029, "cells": 6}, "mean_bond_length_angstrom": {"mean": 2.551, "standard_error": 0.005, "cells": 6}, "formation_energy_ev_per_atom": {"mean": -0.161, "standard_error": 0.003, "cells": 6}, "reuss_lower_bound_on_youngs_modulus_gpa": 17.739, "neighbours": {"Ge": {"Ge": {"number": 0.193, "median_distance_angstrom": 2.532}, "Sb": {"number": 0.307, "median_distance_angstrom": 2.723}, "Se": {"number": 3.167, "median_distance_angstrom": 2.403}}, "Sb": {"Ge": {"number": 0.233, "median_distance_angstrom": 2.723}, "Sb": {"number": 0.467, "median_distance_angstrom": 2.938}, "Se": {"number": 2.42, "median_distance_angstrom": 2.644}}, "Se": {"Ge": {"number": 1.074, "median_distance_angstrom": 2.403}, "Sb": {"number": 1.08, "median_distance_angstrom": 2.644}}}, "spectrum": {"note": "Near and below the gap it includes the defect states that so fast a quench leaves.", "photon_energy_ev": [0.2, 0.7, 1.2, 1.7, 2.2, 2.7, 3.2, 3.7, 4.2], "epsilon_2": [0.0, 0.001, 1.587, 3.033, 6.097, 9.358, 11.099, 11.834, 11.665]}, "notes_on_the_results": {"remarks": ["HSE06's highest filled and lowest empty levels at Γ, which may be a defect's, lie 1.03, 1.55, 1.29, 0.93 eV apart in the cells. It puts the six levels on each side of the gap 0.39 eV further apart, on average, than r²SCAN does.", "The cells' own indices are 3.309, 3.036, 3.321, 3.312, and those cells' mean density is 4.930 g/cm³."]}, "run_times": ["melt and quench on a learned NEP in LAMMPS, and an anneal on PET-MAD-S 1.6, 6 runs (98 to 102 atoms): 1,526 to 1,985 s each on 4 vCPUs (AMD EPYC).", "r²SCAN+rVV10 relaxation in VASP, 6 runs (98 to 102 atoms): 960 to 4,213 s each on 16 vCPUs (AMD EPYC).", "r²SCAN response to a field in VASP, 4 runs (98 to 102 atoms): 1,042 to 2,010 s each on 16 vCPUs (AMD EPYC, Intel Xeon).", "r²SCAN+rVV10 force constants in VASP, 4 runs (98 to 102 atoms): 493 to 712 s each on 16 vCPUs (AMD EPYC).", "r²SCAN+rVV10 elastic constants in VASP, 6 runs (98 to 102 atoms): 672 to 1,498 s each on 16 vCPUs (AMD EPYC).", "HSE06 levels in VASP, 4 runs (98 to 102 atoms): 156 to 237 s each on 16 vCPUs (AMD EPYC, Intel Xeon).", "r²SCAN optical spectrum in VASP, 4 runs (98 to 102 atoms): 512 to 948 s each on 16 vCPUs (AMD EPYC)."]}